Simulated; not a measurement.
{"formula": "BaMgAgBi2", "space_group": "I-4m2", "property": "relaxed structure and formation energy", "method": {"name": "r²SCAN+rVV10", "program": "dft"}, "notes": ["A learned potential took the relaxation's first steps, and DFT finished it. No distortion of lower symmetry was looked for, except any that an order of spins or orbitals brings, so the crystal may be unstable against one.", "The values with spin–orbit coupling rest on a further run, with no atom moved. All the others leave it out.", "The hull is built from a list of measured and predicted phases of these elements, in the same method. Most of those were relaxed by a learned potential and then loosely by DFT, which in a few left the potential's cell as it was.", "In our tests the cohesive energies of 22 transition metals missed by 0.4 eV per atom on average, and a compound carries its elements' errors in proportion.", "Without spin–orbit coupling, which lowers free atoms of Tl, Pb, Bi and Po, the cohesive energy is too high.", "The states at the Fermi level are averaged over about 0.1 eV.", "The formation energy is relative to bcc Ba, hcp Mg, fcc Ag and rhombohedral Bi.", "Our list of phases has no other structure of this formula, so none was compared."], "values": {"formation_energy_eV_per_atom": -0.571, "energy_above_hull_meV_per_atom": 84, "cohesive_energy_eV_per_atom": 3.03, "band_gap_eV": 0.0, "states_at_fermi_level_per_eV_per_atom": 0.39, "unenhanced_sommerfeld_coefficient_mJ_per_K2_per_mol_of_atoms": 0.93, "density_g_per_cm3": 7.56, "volume_Å3_per_atom": 30.21, "magnetic_order": "none", "formation_energy_with_spin_orbit_eV_per_atom": -0.573, "band_gap_with_spin_orbit_eV": 0.0, "states_at_fermi_level_with_spin_orbit_per_eV_per_atom": 0.31, "dimensions_of_bonding": 3, "is_polar": false, "nearest_neighbours_Å": {"Ag–Bi": 2.93, "Mg–Bi": 2.93, "Ba–Bi": 3.71}, "neighbours": {"Ba": "8 Bi at 3.71 Å, 4 Mg at 4.19 Å and 4 Ag at 4.19 Å", "Mg": "4 Bi at 2.93 Å, 4 Ag at 3.29 Å and 4 Ba at 4.19 Å", "Ag": "4 Bi at 2.93 Å, 4 Mg at 3.29 Å and 4 Ba at 4.19 Å", "Bi": "2 Mg at 2.93 Å, 2 Ag at 2.93 Å, 1 Bi at 3.40 Å and 4 Ba at 3.71 Å"}, "lowest_mixture_of_other_formulas": [{"formula": "BaMgBi2", "space_group": "Imm2", "share_of_atoms": 0.8, "formation_energy_eV_per_atom": -0.819, "structure_is_from": "our own calculations"}, {"formula": "Ag", "share_of_atoms": 0.2}], "energy_above_that_mixture_meV_per_atom": 84}, "structure": {"cell": {"a": 4.656, "c": 13.933}, "sites": [["Ba", "2a", 0, 0, 0], ["Mg", "2c", 0, 0.5, 0.25], ["Ag", "2d", 0, 0.5, 0.75], ["Bi", "4e", 0, 0, 0.3778]], "relaxed_in": "r²SCAN+rVV10", "before_relaxation": {"source": "a calculated one from the Alexandria database", "space_group": "I-4m2", "cell": {"a": 4.699, "c": 14.242}, "sites": [["Ba", "2a", 0, 0, 0], ["Mg", "2c", 0, 0.5, 0.25], ["Ag", "2d", 0, 0.5, 0.75], ["Bi", "4e", 0, 0, 0.3795]]}}, "notes_on_the_results": {"notes": ["No moments survive from a start with parallel spins."], "on_the_method": {"known_error": "On compounds with a large volume per atom in our tests, it missed measured formation enthalpies by 0.06 eV per atom and volumes by 1.7% on average. Its competing phases and elements may have used any of our builds. Put on one zero, their energies agreed within 0.13 meV per atom in nine of ten, but about one magnetic run in fifty ended in another state."}}, "run_times": {"relaxation_and_ground_state": ["The learned potential PET-MAD, first guess at the structure, which DFT may not use (5 atoms): 12 s on 4 vCPUs (AMD EPYC).", "r²SCAN+rVV10 single point, 4 runs (5 atoms): from 7 s (75 k-points, spin-polarised) to 12 s (576 k-points) on 4 vCPUs (AMD EPYC), summing to 38 s.", "r²SCAN+rVV10 relaxation (5 atoms, 243 k-points, 5 steps): 14 s on 4 vCPUs (AMD EPYC).", "r²SCAN+rVV10 single point with band energies (5 atoms, 288 k-points, bands at 153 k-points): 15 s on 4 vCPUs (AMD EPYC).", "r²SCAN+rVV10 single point with density of states (5 atoms, 147 k-points, 1,176-point k-mesh for the density of states): 13 s on 4 vCPUs (AMD EPYC).", "r²SCAN+rVV10+SOC single point with density of states (5 atoms, 147 k-points, 1,176-point k-mesh for the density of states): 21 s on 16 vCPUs (AMD EPYC).", "Together these used 12 vCPU-minutes."]}}